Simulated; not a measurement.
{"formula": "CuMg4O5", "space_group": "I4/mmm", "property": "phonon spectrum", "method": {"name": "harmonic phonons by finite displacements in r²SCAN", "program": "Our DFT code for the forces and phonopy 4.13 for the interpolation, with our own scripts for the force constants and sums", "known_error": "In our tests of r²SCAN, 11 of 136 crystals with a measured structure had an imaginary mode, and in 7 crystals whose lowest mode was at 20i to 73i cm⁻¹, VASP's lay within 9 cm⁻¹ of it."}, "notes": ["The force constants are from frozen waves at 10 distinct wavevectors, on a superlattice that is at least 8 Å across.", "The electrons are smeared by 0.15 eV, which weakens any anomaly that comes from the Fermi surface.", "The zone's boundary is listed only where a wave doubles the cell.", "The k-points can move a metal's low modes far: in our tests a denser mesh raised one by half in one metal, and made a large imaginary one real in another.", "The spectrum is that of this magnetic state, and weak moments that the real metal lacks could hide an instability.", "A negative frequency is an imaginary one.", "Wavevectors q are in the reciprocal axes of the conventional cell.", "The remaining notes are on the crystal's structure and ground state.", "Without a U, r²SCAN can turn an insulating oxide or halide with moments into a metal.", "r²SCAN can give a metal moments that are too large, or that the real one lacks, and can choose the wrong order."], "caution": "Some of these results are doubtful; see the notes after them.", "structure": {"cell": {"a": 2.984, "c": 20.876}, "sites": [["Cu", "2a", 0, 0, 0], ["Mg", "4e", 0, 0, 0.1999], ["Mg", "4e", 0, 0, 0.4019], ["O", "2b", 0, 0, 0.5], ["O", "4e", 0, 0, 0.0997], ["O", "4e", 0, 0, 0.3004]], "relaxed_in": "r²SCAN", "starting_structure": "a calculated one from the Materials Project"}, "values": {"has_imaginary_modes": true, "most_imaginary_frequency_cm-1": -543, "most_imaginary_at": "q = (1/2, 0, 1/2)", "highest_frequency_cm-1": 658, "optical_frequencies_at_gamma_cm-1": [147, 147, 173, 173, 228, 239, 239, 276, 277, 277, 349, 362, 362, 395, 395, 402, 402, 419, 419, 427, 427, 434, 434, 541, 558, 619, 641], "frequencies_at_zone_boundary_cm-1": {"q = (1/2, 0, 1/2)": [-543, 166, 188, 216, 236, 261, 261, 267, 267, 275, 292, 310, 351, 351, 356, 365, 365, 374, 386, 412, 428, 438, 443, 481, 498, 503, 560, 575, 588, 592], "q = (0, 0, 1)": [83, 83, 91, 91, 122, 139, 197, 197, 234, 234, 277, 277, 306, 363, 363, 363, 391, 391, 401, 402, 412, 412, 418, 418, 437, 437, 544, 569, 602, 658], "q = (1/2, 1/2, 0)": [186, 187, 199, 280, 310, 312, 312, 327, 343, 351, 352, 386, 386, 387, 410, 410, 415, 416, 443, 445, 445, 448, 458, 473, 488, 506, 515, 517, 539, 540]}, "dispersion_cm-1": {"(ζ, 0, 0)": {"ζ = 0": [0, 0, 0, 147, 147, 173, 173, 228, 239, 239, 276, 277, 277, 349, 362, 362, 395, 395, 402, 402, 419, 419, 427, 427, 433, 433, 541, 558, 619, 641], "ζ = 1/2": [-543, 166, 188, 216, 237, 261, 261, 267, 267, 271, 301, 304, 350, 351, 356, 365, 365, 377, 381, 422, 429, 434, 439, 483, 499, 503, 559, 576, 586, 593], "ζ = 1": [83, 83, 91, 91, 122, 139, 197, 197, 234, 234, 277, 277, 306, 363, 363, 363, 391, 391, 401, 402, 412, 412, 418, 418, 437, 437, 544, 569, 602, 658]}, "(ζ, ζ, 0)": {"ζ = 0": [0, 0, 0, 147, 147, 173, 173, 228, 239, 239, 276, 277, 277, 349, 362, 362, 395, 395, 402, 402, 419, 419, 427, 427, 433, 433, 541, 558, 619, 641], "ζ = 1/4": [-125, 149, 169, 196, 234, 247, 262, 280, 290, 318, 333, 350, 351, 364, 379, 382, 385, 394, 403, 412, 425, 435, 436, 449, 470, 486, 524, 531, 595, 616], "ζ = 1/2": [186, 187, 199, 280, 310, 312, 312, 327, 343, 351, 352, 386, 386, 387, 410, 410, 415, 416, 443, 445, 445, 448, 458, 473, 488, 506, 515, 517, 539, 540]}, "(0, 0, ζ)": {"ζ = 0": [0, 0, 0, 147, 147, 173, 173, 228, 239, 239, 276, 277, 277, 349, 362, 362, 395, 395, 402, 402, 419, 419, 427, 427, 433, 433, 541, 558, 619, 641], "ζ = 1/2": [44, 44, 66, 125, 125, 188, 188, 191, 237, 237, 277, 277, 296, 355, 363, 363, 392, 392, 407, 407, 408, 412, 423, 423, 435, 435, 543, 563, 610, 651], "ζ = 1": [83, 83, 91, 91, 122, 139, 197, 197, 234, 234, 277, 277, 306, 363, 363, 363, 391, 391, 401, 402, 412, 412, 418, 418, 437, 437, 544, 569, 602, 658]}}, "density_of_states": {"bin_width_cm-1": 40, "percent_of_modes": [0, 0, 1, 2, 7, 4, 10, 9, 8, 12, 19, 8, 4, 6, 4, 2, 0], "percent_imaginary": 2.4}, "mean_frequency_cm-1": null, "zero_point_energy_meV_per_atom": null, "vibrational_entropy_J_per_K_mol_atoms": null, "isochoric_heat_capacity_J_per_K_mol_atoms": null}, "ground_state": {"method": "r²SCAN", "program": "our DFT code", "energy_above_hull_meV_per_atom": 38, "magnetic_order": "ferromagnetic", "kind_of_order_is_decided_in_this_method": false}, "notes_on_the_results": {"notes": ["The imaginary modes weren't calculated again with more k-points, although too few can make one where the bands are steep.", "There are imaginary modes at 5 of the 10 wavevectors that were calculated. The lowest calculated mode is 543i cm⁻¹ at q = (1/2, 0, 1/2). It has 100% of its kinetic energy on O, and moves the atoms mostly perpendicular to c. O moves furthest. So in r²SCAN the crystal would distort at 0 K, but that functional can invent such a mode in a magnetic metal. In our test it gave a stable ferromagnet (hcp Co) a mode of about 250i cm⁻¹ in two codes, where PBEsol has a real one at 266 cm⁻¹.", "The sums over the modes don't count as values, since they need every mode to be real. With every imaginary mode, which is 2.4% of all, taken as a real one of the same size, the sums over the zone give a mean frequency of 369 cm⁻¹, a zero-point energy of 68.5 meV per atom, and at 298 K an entropy of 15.6 and a heat capacity of 19.1 J/(K·mol of atoms).", "It's calculated as a metal, without LO–TO splitting, so if the real crystal has a gap, the top of each band of modes may be too low.", "The forces are those of its calculated ferromagnetic order at 0 K.", "The dispersion's lines are in the reciprocal axes of the conventional cell, and run from Γ up to the wave that doubles the primitive cell. On a superlattice under 10 Å across, a low mode with * can be off by half or more, as one was in our test of HfVGe.", "The remaining notes are on the crystal's structure and ground state.", "Learned potentials relaxed some other structures of this formula and put them higher, and DFT didn't calculate them, so one may still be lower.", "The magnetic order is undecided, since the lowest states are too close to rank with confidence.", "The Cu ions lie on a symmetry axis and, by a rough count from the net moment, may have their d level partly filled, and no run started from a Jahn–Teller distortion that alternates from ion to ion. So r²SCAN could have missed a gap that needs such a distortion, or an order of the orbitals or charges."]}, "run_times": {"this_property": ["Our DFT code, r²SCAN single point (10 atoms, 1,024 k-points, spin-polarised): 35 s on 4 vCPUs (AMD EPYC).", "Our DFT code, r²SCAN single point, 67 runs (spin-polarised): from 44 s (10 atoms, 1,024 k-points) to 6.1 min (40 atoms, 256 k-points) on 16 vCPUs, summing to 3.0 h.", "phonopy, phonon spectrum and thermal properties from given force constants (10 atoms): 2 s on 4 vCPUs (Intel Xeon).", "phonopy, phonon density of states from given force constants (10 atoms): 2 s on 4 vCPUs (Intel Xeon).", "phonopy, phonon dispersion from given force constants (10 atoms): 1 s on 4 vCPUs (Intel Xeon).", "Together these used 48 vCPU-hours."]}}